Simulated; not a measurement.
{"formula": "Rb3KHg2F9", "space_group": "P-3m1", "property": "magnetocrystalline anisotropy and orbital moments", "method": {"name": "r²SCAN with spin–orbit coupling, by second variation with a local stand-in for r²SCAN's exchange–correlation kernel in the spins' response", "program": "dft", "known_error": "On 20 ferromagnetic metals in our tests, given their measured structures and orders, it had the measured easy direction for 15 and the anisotropy constant within a factor of two for 10, but another order can reverse its sign."}, "notes": ["These values belong to the calculated collinear order, which may well not be the real one, and another order would have others.", "The finest k-mesh has 1,152 points, with 160 empty bands and a smearing of 0.1 eV.", "An element's sites are numbered as they come in the structure.", "The remaining notes are on the crystal's structure and ground state.", "Without a U, r²SCAN can turn an insulating oxide or halide with moments into a metal.", "r²SCAN can give a metal moments that are too large, or that the real one lacks, and can choose the wrong order."], "caution": "The crystal's structure or ground state is in some doubt; see the notes after the results.", "structure": {"cell": {"a": 6.462, "c": 7.982}, "sites": [["Rb", "1a", 0, 0, 0], ["Rb", "2d", "1/3", "2/3", 0.3425], ["K", "1b", 0, 0, 0.5], ["Hg", "2d", "1/3", "2/3", 0.8433], ["F", "3e", 0.5, 0, 0], ["F", "6i", 0.1729, 0.8271, 0.6897]], "relaxed_in": "r²SCAN", "starting_structure": "a calculated one from the Alexandria database"}, "values": {"anisotropy_constant_MJ_per_m3": null}, "ground_state": {"method": "r²SCAN", "program": "dft", "energy_above_hull_meV_per_atom": 14, "magnetic_order": "ferromagnetic", "kind_of_order_is_decided_in_this_method": false}, "notes_on_the_results": {"notes": ["None of the figures below is given as a value, since it is an oxide or a halide that comes out as a metal, which is often false and then spoils the anisotropy.", "Spin–orbit coupling is added to the collinear state by second variation. In r²SCAN the spin moments within atomic spheres are Hg 0.17, F1 0.10, F2 0.07 μB.", "The easy axis comes out as c. Spins at right angles to it, along a, cost 0.0164 meV per magnetic atom more, so K = 0.0182 MJ/m³, to within about 0.0279 from the k-points and their smearing.", "Orbital moments within atomic spheres, in second variation, with the spins along c and then along a, and positive where parallel to the atom's spin: Hg 0.077 and 0.073; F1 −0.007 and −0.006; F2 −0.004 and −0.004 μB.", "The remaining notes are on the crystal's structure and ground state.", "The magnetic order is undecided, since the lowest states are too close to rank with confidence.", "The Hg ions lie on a symmetry axis and, by a rough count from the net moment, may have their d level partly filled, and no run started from a Jahn–Teller distortion that alternates from ion to ion. So r²SCAN could have missed a gap that needs such a distortion, or an order of the orbitals or charges.", "The ground state's Fermi level lies about 0.2 eV below a gap of about 2.7 eV, with 1 hole between them for every 15 atoms."]}, "run_times": {"this_property": ["r²SCAN single point with force-theorem magnetic anisotropy, 2 runs (15 atoms, 144 k-points, spin-polarised): 21 s and 3.2 min (1,152-point k-mesh for the non-self-consistent bands) on 16 vCPUs.", "pymatgen, Ewald sums of magnetic dipoles: 1 s on 4 vCPUs (AMD EPYC).", "Together these used 58 vCPU-minutes."]}}